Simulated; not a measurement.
{"formula": "V2O3F3", "space_group": "P1", "property": "effective masses", "method": {"name": "r²SCAN+U without spin–orbit coupling or phonons, as the bare bands' conductivity masses, averaged over each edge's carriers at 300 K", "program": "The DFT code and BoltzTraP2 26.3.1"}, "notes": ["A carrier's mass is the harmonic mean over directions.", "The distance to the next band is the least at one k-point, among the states within 0.1 eV of the edge.", "The moments are held in their order, which a real crystal may have lost at 300 K. Another order, even of nearly the same energy, can halve or double a heavy mass.", "Values are capped at 50 mₑ. A heavier mass is only rough, and the interpolation's noise can make it far too light.", "These masses can depend strongly on the U, and with the same U two codes differed by a quarter in one of our tests. Real carriers in such a crystal may hop as small polarons, which are left out.", "The remaining notes are on the crystal's structure and ground state.", "r²SCAN+U can choose the wrong magnetic order, or give one to a crystal that really has none.", "A U can give moments to a compound with one d electron that really has none, as it does the metal SrVO₃, and VO₂, whose ions really pair."], "caution": "Some of these results are doubtful; see the notes after them.", "structure": {"cell": {"a": 5.133, "b": 5.17, "c": 12.953, "alpha": 90.33, "beta": 90.2, "gamma": 119.96}, "sites": [["V", "1a", 0, 0, 0], ["V", "1a", 0.0065, 0.8999, 0.4984], ["V", "1a", 0.2924, 0.5906, 0.6734], ["V", "1a", 0.3616, 0.6628, 0.1637], ["V", "1a", 0.6423, 0.2854, 0.8253], ["V", "1a", 0.6755, 0.2531, 0.3392], ["O", "1a", 0.2198, 0.8467, 0.5809], ["O", "1a", 0.2235, 0.2573, 0.0813], ["O", "1a", 0.4071, 0.9289, 0.2448], ["O", "1a", 0.4391, 0.3617, 0.7454], ["O", "1a", 0.6552, 0.8348, 0.0861], ["O", "1a", 0.7509, 0.0492, 0.413], ["O", "1a", 0.8913, 0.1746, 0.9214], ["O", "1a", 0.9014, 0.623, 0.4142], ["O", "1a", 1.0142, 0.514, 0.7522], ["F", "1a", 0.0748, 0.2716, 0.5773], ["F", "1a", 0.0837, 0.6829, 0.078], ["F", "1a", 0.3085, 0.0083, 0.9136], ["F", "1a", 0.3185, 0.1939, 0.4172], ["F", "1a", 0.5383, 0.5032, 0.2496], ["F", "1a", 0.5931, 0.9378, 0.748], ["F", "1a", 0.654, 0.7045, 0.577], ["F", "1a", 0.7375, 0.5958, 0.9213], ["F", "1a", 0.9799, 0.3628, 0.2393]], "relaxed_in": "r²SCAN+U (U = 1 eV on V)", "starting_structure": "a calculated one from the Materials Project"}, "values": {"electron_mass_mₑ": 3.0, "electron_masses_by_direction_mₑ": {"along a": 1.0, "at 17° from [01−1]": "over 50", "at 33° from the normal to the ac plane": "over 50"}, "electron_density_of_states_mass_mₑ": 5.5, "effective_density_of_conduction_states_at_300_K_per_cm3": 3.2e+20, "distance_to_the_next_conduction_band_of_its_spin_eV": 0.36, "hole_mass_mₑ": "over 50", "hole_masses_by_direction_mₑ": {"at 21° from [110]": "over 50", "at 11° from [10−1]": "over 50", "at 24° from [1−10]": "over 50"}, "hole_density_of_states_mass_mₑ": 18, "effective_density_of_valence_states_at_300_K_per_cm3": 1.9e+21, "distance_to_the_next_valence_band_of_its_spin_eV": 0.12}, "ground_state": {"method": "r²SCAN+U", "program": "dft", "energy_above_hull_meV_per_atom": 13, "magnetic_order": "antiferromagnetic"}, "notes_on_the_results": {"notes": ["Electrons: 1.03 mₑ along a, 58 at 17° from [01−1] and 1300 at 33° from the normal to the ac plane, with a harmonic mean of 3.02. Their density-of-states mass, with all bands and valleys, is 5.49 mₑ. At the edge's own wavevector, the next band of its spin lies 0.44 eV higher. Among the states within 0.1 eV of the edge, that vertical distance falls to about 0.36 eV.", "Holes: 59 mₑ at 21° from [110], 130 at 11° from [10−1] and 490 at 24° from [1−10], with a harmonic mean of 110. Their density-of-states mass, with all bands and valleys, is 18.0 mₑ. At the edge's own wavevector, the next band of its spin lies 0.14 eV lower. Among the states within 0.1 eV of the edge, that vertical distance falls to about 0.12 eV.", "The gap of these bands, 1.04 eV, is well under HSE06's, 2.41, but HSE06 can overstate the gaps of such compounds, so either may be the nearer.", "The magnetic cell is twice as large as the crystal's primitive cell. That folds the bands, so the next band can be the same one, brought from another wavevector.", "The remaining notes are on the crystal's structure and ground state.", "Another structure of this formula, one built by analogy in space group P-1, is large and not calculated here, and lies about 7 meV per atom below the crystal by learned potentials' estimate. The estimate rests on a structure that a learned potential relaxed, and DFT didn't."], "on_the_method": {"known_error": "We have no test on magnets or on bands as narrow as its electrons' and holes', whose masses depend strongly on the functional and the U, and whose real carriers often hop as small polarons."}}, "run_times": {"this_property": ["r²SCAN+U single point with band energies, 5 runs (48 atoms, 96 k-points, spin-polarised): from 2.7 min (bands at 50 k-points) to 20 min (bands at 260 k-points) on 16 vCPUs, summing to 49 min.", "BoltzTraP2, band interpolation and Boltzmann transport (48 atoms, 10 bands, 461 irreducible k-points): 8 s on 4 vCPUs (AMD EPYC).", "Together these used 13 vCPU-hours."]}}